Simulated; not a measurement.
{"material": "Pd₃B on H-terminated diamond(001)", "family": "contacts to diamond", "design": {"semiconductor": "diamond", "face": "(001)", "contact": "Pd3B", "termination": "H"}, "name": "Pd₃B on H-terminated diamond(001)", "semiconductor": "diamond", "semiconductor_face": "(001)", "contact": "Pd3B", "contact_structure": "relaxed from COD 1511295", "contact_space_group": "Pnma", "spin": "none, so any magnetic order is left out", "terminating_element": "H", "segregated_element": null, "method": "Periodic cells of alternating semiconductor and contact, each with two interfaces and its own orientation of the contact, which takes the strain. The learned potential PET-MAD chose each cell's endings and arrangement. Our DFT code then relaxed all but the semiconductor's middle in r²SCAN (PAW, 480 eV). A barrier joins r²SCAN's Fermi level to the bulk's HSE06 band edges through the electrostatic potential in that middle, with spin–orbit coupling in the valence edge. It and the interface energy are means of the cell's two interfaces. The interface energy is against the bulk semiconductor and the strained contact, whose strain energy is the learned potential's, at the chemical potentials given, which are in the middle of any range that is left free, and against the pure element for any added atoms. That with no reservoir has each cell at the potentials that favour it least, of those that the two crystals allow. A relaxation has settled once its forces are under 0.12 eV/Å and the next step promises under 0.03 eV, or once they are under 0.35 eV/Å and two steps have gained under 0.03 eV.", "check_against_measurements": {"summary": "This method failed its comparison with measurements on such contacts. Against published hole barriers of 38 contacts on bare or terminated diamond, it was 0.62 eV off (root mean square), and 0.31 eV too high on average. The difference between two contacts or terminations was 0.66 eV off, which ties with the 0.67 eV of predicting none. Compounds and interface energies are unchecked. That comparison came before terminated faces were made to keep their order, and a rerun of most of those cases was no better. The calculated gap is 5.30 eV, against a measured 5.47 (as quoted by Baumann and Nemanich, Journal of Applied Physics 83, 2072, 1998). So these values are this method's, and aren't known to be a real contact's.", "properties": {}}, "notes": ["with one cell, the barrier is that of the arrangement found, and another search could give a different one", "every interface is clean and at 0 K; the search lets the outer 3 to 4 Å of each crystal mix, which for a reactive metal can take up most or all of the contact, as that may be only 11 Å thick", "the search is short and can miss the lowest arrangement, and the barriers have no image lowering or band bending", "the k-mesh is shifted to leave out the zone's centre, so states at a band's very edge aren't sampled; a negative barrier means that the Fermi level lies in the band, and its size is rough", "VASP supplied the band edges' small steps from the k-mesh to the true extrema, and the spin–orbit shift", "each face has one terminating atom for each of its outer atoms, and the search favoured arrangements that keep that layer on it under the contact"], "caution": "Some of these results are doubtful; see the notes after them.", "electron_barrier_eV": 4.88, "hole_barrier_eV": 0.42, "hse06_band_gap_eV": 5.3, "interface_energy_J_per_m2": 1.63, "interface_energy_with_no_reservoir_J_per_m2": 1.86, "values_are": "means over the cells", "cells_without_a_result": 0, "barrier_standard_error_eV": 0.14, "barrier_standard_error_is": "from the 0.14 eV by which such a contact's cells usually scatter", "chemical_potentials_against_the_elements_eV": {"C": 0.0, "Pd": -0.18, "B": -0.55}, "cells": [{"contact_face": "(100)", "contact_strains_percent": [3.7, -1.0], "area_angstrom2": 38.0, "formula": "C120H12B8Pd30", "electron_barrier_eV": 4.88, "hole_barrier_eV": 0.42, "interface_energy_J_per_m2": 1.63, "k_mesh": [6, 4, 1], "largest_force_eV_per_angstrom": 0.348, "relaxation_settled": true, "thickest_mixed_layer_angstrom": 0.0, "contact_atoms": 38, "contact_atoms_over_3.6_angstrom_from_the_semiconductors": 34, "structure_from_the_learned_potential": {"lattice_angstrom": [[5.035, 0.0, 0.0], [0.0, 7.553, 0.0], [-0.979, 0.108, 35.179]], "species": ["B", "Pd", "Pd", "B", "Pd", "Pd", "Pd", "Pd", "Pd", "H", "H", "H", "H", "H", "H", "C", "C", "C", "C", "C", "C", "C", "C", "C", "C", "C", "C", "C", "C", "C", "C", "C", "C", "C", "C", "C", "C", "C", "C", "C", "C", "C", "C", "C", "C", "C", "C", "C", "C", "C", "C", "C", "C", "C", "C", "C", "C", "C", "C", "C", "C", "C", "C", "C", "C", "C", "C", "C", "C", "C", "C", "C", "C", "C", "C", "C", "C", "C", "C", "C", "C", "C", "C", "C", "C", "C", "C", "C", "C", "C", "C", "C", "C", "C", "C", "C", "C", "C", "C", "C", "C", "C", "C", "C", "C", "C", "C", "C", "C", "C", "C", "C", "C", "C", "C", "C", "C", "C", "C", "C", "C", "C", "C", "C", "C", "C", "C", "C", "C", "C", "C", "C", "C", "C", "C", "H", "H", "H", "H", "H", "H", "Pd", "Pd", "Pd", "Pd", "Pd", "B", "Pd", "Pd", "B", "Pd", "Pd", "Pd", "Pd", "B", "Pd", "Pd", "B", "Pd", "Pd", "Pd", "Pd", "B", "Pd", "Pd", "B", "Pd", "Pd", "Pd", "Pd"], "cartesian_positions_angstrom": [[1.064, 6.316, -14.46], [2.523, 2.537, -14.236], [4.172, 6.313, -13.594], [0.319, 2.535, -13.261], [1.648, 4.966, -12.957], [1.648, 0.108, -12.955], [4.136, 3.9, -12.241], [4.136, 1.172, -12.239], [1.644, 2.538, -11.701], [3.806, 3.774, -9.85], [3.816, 1.266, -9.842], [1.238, 6.3, -9.838], [1.234, 3.787, -9.832], [3.801, 6.29, -9.838], [1.243, 1.248, -9.839], [0.812, 6.298, -8.83], [4.231, 6.29, -8.83], [4.23, 3.779, -8.831], [4.236, 1.26, -8.821], [0.804, 3.777, -8.814], [0.811, 1.253, -8.822], [3.878, -0.001, -8.021], [3.871, 5.032, -8.018], [1.165, 2.514, -8.018], [1.17, -0.002, -8.014], [1.164, 5.04, -8.018], [3.873, 2.522, -8.02], [2.516, 5.037, -7.208], [2.519, 2.517, -7.21], [2.525, -0.0, -7.211], [5.039, 0.001, -7.027], [5.036, 5.037, -7.026], [5.036, 2.519, -7.027], [2.518, 6.296, -6.283], [2.518, 1.259, -6.283], [2.519, 3.777, -6.28], [5.04, 1.26, -6.176], [-0.003, 3.777, -6.177], [5.038, 6.296, -6.177], [3.763, 1.258, -5.342], [1.271, 3.777, -5.338], [1.275, 6.294, -5.34], [3.763, 6.294, -5.341], [3.762, 3.777, -5.336], [1.277, 1.258, -5.335], [3.763, 0.0, -4.451], [3.763, 2.516, -4.45], [1.273, -0.003, -4.45], [1.272, 5.038, -4.45], [1.273, 2.518, -4.448], [3.763, 5.036, -4.448], [2.518, 0.0, -3.561], [2.518, 2.518, -3.561], [2.518, 5.036, -3.561], [0.0, 0.0, -3.561], [0.0, 2.518, -3.561], [0.0, 5.036, -3.561], [2.518, 1.259, -2.67], [2.518, 3.777, -2.67], [2.518, 6.294, -2.67], [0.0, 1.259, -2.67], [0.0, 3.777, -2.67], [5.036, 6.294, -2.67], [3.777, 6.294, -1.78], [3.777, 1.259, -1.78], [3.777, 3.777, -1.78], [1.259, 6.294, -1.78], [1.259, 1.259, -1.78], [1.259, 3.777, -1.78], [3.777, 7.553, -0.89], [3.777, 2.518, -0.89], [3.777, 5.036, -0.89], [1.259, 7.553, -0.89], [1.259, 2.518, -0.89], [1.259, 5.036, -0.89], [0.0, 5.036, 0.0], [0.0, 0.0, 0.0], [0.0, 2.518, 0.0], [2.518, 5.036, 0.0], [2.518, 0.0, 0.0], [2.518, 2.518, 0.0], [0.0, 6.294, 0.89], [0.0, 1.259, 0.89], [0.0, 3.777, 0.89], [2.518, 6.294, 0.89], [2.518, 1.259, 0.89], [2.518, 3.777, 0.89], [1.259, 3.777, 1.78], [1.259, 6.294, 1.78], [1.259, 1.259, 1.78], [3.777, 3.777, 1.78], [3.777, 6.294, 1.78], [3.777, 1.259, 1.78], [1.259, 5.036, 2.67], [1.259, 7.553, 2.67], [1.259, 2.518, 2.67], [3.777, 5.036, 2.67], [3.777, 7.553, 2.67], [3.777, 2.518, 2.67], [2.518, 2.518, 3.561], [2.518, 5.036, 3.561], [2.518, 0.0, 3.561], [5.036, 2.518, 3.561], [5.036, 5.036, 3.561], [5.036, 0.0, 3.561], [0.01, 1.261, 4.448], [0.008, 6.293, 4.45], [2.509, 1.259, 4.451], [2.506, 6.294, 4.448], [0.007, 3.775, 4.45], [2.509, 3.776, 4.45], [3.779, 1.261, 5.292], [3.774, 6.294, 5.291], [3.776, 3.776, 5.292], [1.257, 1.266, 5.388], [1.259, 6.293, 5.39], [1.257, 3.77, 5.386], [3.774, 5.034, 6.141], [3.778, 2.52, 6.144], [3.775, 0.001, 6.139], [1.255, 5.031, 6.314], [1.263, 2.518, 6.326], [1.256, 0.004, 6.312], [2.607, 5.043, 7.125], [4.939, 5.036, 7.127], [2.617, 2.518, 7.136], [2.608, -0.008, 7.122], [4.939, 7.551, 7.127], [4.942, 2.518, 7.136], [2.964, 6.295, 7.937], [4.578, 6.293, 7.933], [4.583, 1.256, 7.939], [2.965, 3.785, 7.936], [2.963, 1.25, 7.936], [4.584, 3.781, 7.94], [2.506, 6.292, 8.949], [5.012, 1.248, 8.949], [5.012, 6.294, 8.943], [2.528, 3.793, 8.94], [2.524, 1.249, 8.938], [5.008, 3.787, 8.951], [3.153, 6.429, 10.935], [0.637, 0.233, 11.5], [0.634, 5.065, 11.497], [3.174, 3.997, 12.203], [3.178, 1.303, 12.207], [1.868, 6.421, 12.516], [0.67, 2.649, 12.84], [4.047, 6.425, 13.471], [2.598, 2.652, 13.706], [1.466, 5.069, 14.152], [1.466, 0.225, 14.149], [3.996, 3.986, 14.869], [3.994, 1.307, 14.873], [0.143, 6.423, 15.275], [1.567, 2.646, 15.612], [3.14, 6.42, 16.123], [4.574, 2.648, 16.434], [0.711, 5.068, 16.845], [0.713, 0.22, 16.844], [3.231, 3.997, 17.586], [3.234, 1.29, 17.586], [2.057, 6.422, 17.993], [0.622, 2.643, 18.302], [4.087, 6.42, 18.814], [2.666, 2.643, 19.15], [1.483, 5.083, 19.557], [1.481, 0.207, 19.558], [3.991, 3.998, 20.285], [3.989, 1.289, 20.286]]}, "structure_relaxed_in_r2scan": {"lattice_angstrom": [[5.035, 0.0, 0.0], [0.0, 7.553, 0.0], [-0.957, 0.104, 35.203]], "species": ["B", "Pd", "Pd", "B", "Pd", "Pd", "Pd", "Pd", "Pd", "H", "H", "H", "H", "H", "H", "C", "C", "C", "C", "C", "C", "C", "C", "C", "C", "C", "C", "C", "C", "C", "C", "C", "C", "C", "C", "C", "C", "C", "C", "C", "C", "C", "C", "C", "C", "C", "C", "C", "C", "C", "C", "C", "C", "C", "C", "C", "C", "C", "C", "C", "C", "C", "C", "C", "C", "C", "C", "C", "C", "C", "C", "C", "C", "C", "C", "C", "C", "C", "C", "C", "C", "C", "C", "C", "C", "C", "C", "C", "C", "C", "C", "C", "C", "C", "C", "C", "C", "C", "C", "C", "C", "C", "C", "C", "C", "C", "C", "C", "C", "C", "C", "C", "C", "C", "C", "C", "C", "C", "C", "C", "C", "C", "C", "C", "C", "C", "C", "C", "C", "C", "C", "C", "C", "C", "C", "H", "H", "H", "H", "H", "H", "Pd", "Pd", "Pd", "Pd", "Pd", "B", "Pd", "Pd", "B", "Pd", "Pd", "Pd", "Pd", "B", "Pd", "Pd", "B", "Pd", "Pd", "Pd", "Pd", "B", "Pd", "Pd", "B", "Pd", "Pd", "Pd", "Pd"], "cartesian_positions_angstrom": [[1.059, 6.317, -14.5], [2.479, 2.541, -14.263], [4.164, 6.318, -13.648], [0.297, 2.541, -13.309], [1.628, 4.977, -12.987], [1.628, 0.105, -12.988], [4.127, 3.901, -12.283], [4.127, 1.182, -12.283], [1.614, 2.541, -11.728], [3.808, 3.771, -9.851], [3.806, 1.268, -9.851], [1.24, 6.295, -9.836], [1.239, 3.78, -9.844], [3.801, 6.291, -9.837], [1.239, 1.26, -9.845], [0.815, 6.294, -8.827], [4.229, 6.293, -8.829], [4.23, 3.777, -8.831], [4.228, 1.261, -8.831], [0.814, 3.777, -8.822], [0.812, 1.264, -8.824], [3.873, 0.002, -8.024], [3.871, 5.033, -8.021], [1.17, 2.52, -8.018], [1.174, 0.003, -8.022], [1.174, 5.036, -8.017], [3.864, 2.52, -8.026], [2.522, 5.036, -7.211], [2.518, 2.519, -7.214], [2.523, -0.002, -7.221], [5.04, 0.006, -7.029], [5.039, 5.037, -7.026], [5.032, 2.522, -7.03], [2.522, 6.298, -6.287], [2.518, 1.256, -6.292], [2.523, 3.777, -6.284], [5.033, 1.264, -6.177], [0.002, 3.778, -6.175], [5.037, 6.299, -6.18], [3.76, 1.258, -5.342], [1.275, 3.773, -5.34], [1.274, 6.29, -5.344], [3.766, 6.29, -5.34], [3.767, 3.77, -5.338], [1.273, 1.258, -5.345], [3.763, -0.002, -4.453], [3.763, 2.512, -4.448], [1.273, -0.002, -4.455], [1.273, 5.033, -4.451], [1.272, 2.514, -4.45], [3.763, 5.031, -4.45], [2.518, 0.0, -3.561], [2.518, 2.518, -3.561], [2.518, 5.036, -3.561], [0.0, 0.0, -3.561], [0.0, 2.518, -3.561], [0.0, 5.036, -3.561], [2.518, 1.259, -2.67], [2.518, 3.777, -2.67], [2.518, 6.294, -2.67], [0.0, 1.259, -2.67], [0.0, 3.777, -2.67], [5.036, 6.294, -2.67], [3.777, 6.294, -1.78], [3.777, 1.259, -1.78], [3.777, 3.777, -1.78], [1.259, 6.294, -1.78], [1.259, 1.259, -1.78], [1.259, 3.777, -1.78], [3.777, 7.553, -0.89], [3.777, 2.518, -0.89], [3.777, 5.036, -0.89], [1.259, 7.553, -0.89], [1.259, 2.518, -0.89], [1.259, 5.036, -0.89], [0.0, 5.036, 0.0], [0.0, 0.0, 0.0], [0.0, 2.518, 0.0], [2.518, 5.036, 0.0], [2.518, 0.0, 0.0], [2.518, 2.518, 0.0], [0.0, 6.294, 0.89], [0.0, 1.259, 0.89], [0.0, 3.777, 0.89], [2.518, 6.294, 0.89], [2.518, 1.259, 0.89], [2.518, 3.777, 0.89], [1.259, 3.777, 1.78], [1.259, 6.294, 1.78], [1.259, 1.259, 1.78], [3.777, 3.777, 1.78], [3.777, 6.294, 1.78], [3.777, 1.259, 1.78], [1.259, 5.036, 2.67], [1.259, 7.553, 2.67], [1.259, 2.518, 2.67], [3.777, 5.036, 2.67], [3.777, 7.553, 2.67], [3.777, 2.518, 2.67], [2.518, 2.518, 3.561], [2.518, 5.036, 3.561], [2.518, 0.0, 3.561], [5.036, 2.518, 3.561], [5.036, 5.036, 3.561], [5.036, 0.0, 3.561], [0.008, 1.259, 4.452], [0.013, 6.294, 4.45], [2.509, 1.259, 4.454], [2.512, 6.295, 4.45], [0.01, 3.777, 4.451], [2.51, 3.776, 4.452], [3.777, 1.261, 5.295], [3.78, 6.296, 5.287], [3.779, 3.777, 5.292], [1.257, 1.26, 5.396], [1.263, 6.294, 5.391], [1.26, 3.776, 5.394], [3.775, 5.038, 6.136], [3.765, 2.521, 6.145], [3.773, -0.0, 6.139], [1.257, 5.036, 6.32], [1.257, 2.518, 6.326], [1.26, -0.002, 6.321], [2.606, 5.033, 7.126], [4.944, 5.033, 7.127], [2.601, 2.516, 7.142], [2.605, 0.002, 7.13], [4.945, 7.553, 7.127], [4.94, 2.521, 7.13], [2.96, 6.293, 7.929], [4.587, 6.293, 7.932], [4.587, 1.258, 7.936], [2.96, 3.779, 7.945], [2.965, 1.256, 7.946], [4.583, 3.779, 7.94], [2.49, 6.292, 8.935], [5.014, 1.252, 8.948], [5.023, 6.294, 8.942], [2.533, 3.779, 8.953], [2.539, 1.254, 8.956], [5.01, 3.781, 8.951], [3.148, 6.421, 10.929], [0.639, 0.23, 11.482], [0.639, 5.063, 11.486], [3.175, 3.986, 12.192], [3.174, 1.304, 12.192], [1.844, 6.425, 12.508], [0.678, 2.646, 12.855], [4.03, 6.423, 13.462], [2.613, 2.646, 13.704], [1.454, 5.077, 14.146], [1.452, 0.216, 14.146], [3.96, 3.986, 14.868], [3.959, 1.306, 14.87], [0.129, 6.422, 15.267], [1.529, 2.646, 15.614], [3.137, 6.422, 16.102], [4.557, 2.646, 16.43], [0.704, 5.073, 16.842], [0.705, 0.217, 16.842], [3.225, 3.995, 17.566], [3.226, 1.295, 17.567], [2.039, 6.421, 17.975], [0.622, 2.645, 18.304], [4.047, 6.421, 18.794], [2.652, 2.645, 19.137], [1.446, 5.081, 19.538], [1.446, 0.208, 19.538], [3.976, 3.992, 20.263], [3.976, 1.298, 20.263]]}}], "notes_on_the_results": {"notes": ["at hole barriers under 0.59 eV the Fermi level is inside r²SCAN's own valence band, whose holes may hold the barrier up", "the search could add or remove atoms at the chemical potentials given, as if from a reservoir, and the interface energy includes what that gained; had the two crystals been their only source, with pure elements left over, the same cells would give 1.86 J/m², or less if those elements reacted in turn"]}, "run_times": ["structure search with the learned potential PET-MAD (170 atoms): 1,359 s on 16 vCPUs (AMD EPYC).", "r²SCAN relaxation in our DFT code (170 atoms): 508 s on 16 vCPUs (Intel Xeon).", "r²SCAN single point in our DFT code (170 atoms): 294 s on 16 vCPUs (AMD EPYC)."]}